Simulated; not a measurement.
{"formula": "Ta4FeP", "space_group": "P4/mcc", "property": "surface energy and work function", "of": {"face": "(0 0 1)", "termination": "half a plane of FeP, with 4 Ta at 1.24 Å beneath it as cut"}, "method": {"name": "r²SCAN on a slab", "program": "dft", "known_error": "In our r²SCAN tests on four faces of Fe and Ni, work functions were 0.25 to 1.0 eV too low, and Fe's mean surface energy matched measurement; other magnets' are untested."}, "notes": ["The slab was started in the crystal's magnetic order, and no other was tried at the face.", "The surface stress is rough: in our test on one face of a metal, it went from 0.8 to 1.9 N/m with the mesh and the thickness.", "The moments are sizes, for each element's outermost atoms, however deep those lie. Each is within a sphere whose radius is about 0.4 of its atom's shortest bond, so a change in that bond at the face changes the value by that alone.", "The cut leaves half of one plane on each side, and a face that ends in a whole plane can have very different values.", "The slab is bare and stoichiometric. A learned potential (PET-OMat) chose its cut and starting positions, from which r²SCAN relaxed it. A reconstruction may have been missed, and no other thickness was tried.", "The values leave out spin–orbit coupling.", "The remaining notes are on the crystal's structure and ground state.", "A real form can lie above another if it is made at high pressure or temperature. DFT can also misrank two forms, as r²SCAN puts rutile above anatase, and hcp Co above bcc.", "r²SCAN puts the magnetic metals Cr, Fe and Co too low in energy beside many of their compounds, so one that has been made can seem unstable, most of all where that element is among its competing phases.", "r²SCAN can give a metal moments that are too large, or that the real one lacks, and can choose the wrong order."], "caution": "The crystal's structure or ground state is in some doubt; see the notes after the results.", "values": {"surface_energy_J_per_m2": 2.48, "work_function_eV": 4.35, "tensile_surface_stress_averaged_over_directions_N_per_m": 3.1, "outer_atoms_move_out_from_slab_middle_A": {"P": -0.1, "Fe": 0.1}, "moment_within_spheres_of_topmost_atoms_μB": {"Fe": 2.57}, "their_moment_within_spheres_in_the_crystal_μB": {"Fe": 1.39}}, "structure": {"cell": {"a": 6.153, "c": 4.949}, "sites": [["Ta", "8m", 0.159, 0.3335, 0], ["Fe", "2a", 0, 0, 0.25], ["P", "2c", 0.5, 0.5, 0.25]], "relaxed_in": "r²SCAN", "starting_structure": "a calculated one from the Materials Project", "slab": {"atoms": 72, "thickness_A": 14.8, "surface_cell": {"a": 8.7, "b": 8.7, "gamma": 90.0}}}, "ground_state": {"method": "r²SCAN", "program": "dft", "energy_above_hull_meV_per_atom": 148, "magnetic_order": "antiferromagnetic", "kind_of_order_is_decided_in_this_method": false}, "notes_on_the_results": {"notes": ["The cut breaks 31.7 Ta–Ta (2.90 to 3.21 Å), 10.6 Ta–Fe (2.59 Å), 10.6 Ta–P (2.64 Å), 2.6 Fe–Fe (2.47 Å) and 2.6 P–P (2.47 Å) bonds per nm², for the two new faces together.", "Another cut of this face gives 2.53 J/m², as the mean of its two sides.", "The remaining notes are on the crystal's structure and ground state.", "The crystal lies 148 meV per atom above another structure of this formula, one from our own calculations in space group P4/nbm.", "The magnetic order is undecided, since the lowest states are too close to rank with confidence."]}, "run_times": {"this_property": ["The learned potential PET-OMat, first guess at the structure, which DFT may not use (24 atoms): 8 s on 4 vCPUs (AMD EPYC).", "The learned potential PET-OMat, screening and relaxations of candidate slabs, 4 runs: from 10 s (at most 115 atoms) to 1.9 min (at most 96 atoms, 8 faces) on 16 vCPUs, summing to 4.0 min.", "r²SCAN relaxation in a fixed cell, 7 runs (spin-polarised, cell with vacuum): from 2.8 min (48 atoms, 24 k-points, 7 steps) to 14 min (72 atoms, 25 k-points, 7 steps) on 16 vCPUs (AMD EPYC), summing to 39 min.", "r²SCAN single point, 9 runs: from 44 s (24 atoms, 686 k-points, spin-polarised) to 11 min (72 atoms, 49 k-points, spin-polarised, cell with vacuum) on 16 vCPUs (AMD EPYC), summing to 32 min.", "Together these used 20 vCPU-hours.", "These runs were for 6 cuts of its faces together."]}}